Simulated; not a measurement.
{"material": "amorphous Ge₂₄Se₅₀Te₂₆", "nominal_atomic_percent": {"Ge": 24.0, "Se": 50.0, "Te": 26.0}, "how_its_cells_were_made": "A learned potential (a NEP) cooled 6 melts of about 100 atoms (starting temperature 1200 K) at 0.7 K/ps, under 0.3 GPa, and another, PET-MAD, annealed them. VASP, in r²SCAN+rVV10 without spin, then relaxed each glass's atoms and volume at 0 K. The melts were cooled under a load, which was chosen to bring six trial glasses near their measured densities. So fast a quench leaves more disorder than a real glass has, and the composition may really crystallise or unmix.", "cell": "Number 6 of 6. One cell's values scatter about the glass's.", "atoms_in_the_cell": {"Ge": 24, "Se": 50, "Te": 26}, "structure": {"method": "A learned potential's quench, last relaxed in r²SCAN+rVV10 by our DFT code.", "cubic_cell_side_angstrom": 14.837, "positions_angstrom": {"Ge": [[3.94, 4.4, 4.09], [4.69, 13.28, 8.23], [7.02, 3.41, 10.83], [11.31, 4.07, 5.97], [14.39, 0.44, 14.64], [2.05, 6.3, 1.82], [5.36, 0.22, 11.19], [9.09, 5.66, 12.84], [1.45, 6.83, 11.25], [7.75, 11.57, 0.31], [7.25, 9.06, 12.65], [4.15, 6.79, 5.92], [7.38, 12.65, 5.95], [14.18, 9.12, 9.58], [8.33, 4.72, 7.49], [0.77, 9.6, 1.35], [13.49, 12.27, 0.13], [9.28, 13.36, 2.92], [4.27, 8.47, 12.97], [8.94, 1.17, 5.42], [12.05, 3.17, 0.06], [5.35, 9.96, 7.07], [2.68, 9.82, 4.44], [10.29, 2.2, 12.08]], "Se": [[9.46, 5.79, 0.36], [7.56, 10.77, 7.41], [1.34, 11.49, 5.45], [4.9, 2.46, 10.45], [10.8, 4.49, 11.63], [5.57, 8.73, 11.0], [13.63, 4.34, 5.59], [3.0, 9.91, 2.08], [2.86, 14.59, 8.94], [3.07, 10.48, 13.5], [2.94, 6.55, 13.1], [11.95, 0.54, 11.6], [5.09, 6.47, 3.74], [14.13, 6.39, 12.14], [0.52, 5.06, 0.24], [12.38, 2.43, 2.28], [7.16, 5.33, 9.44], [4.13, 4.45, 6.51], [7.36, 11.44, 12.82], [3.82, 11.08, 8.44], [1.29, 1.27, 1.26], [8.22, 0.64, 3.23], [11.47, 13.06, 3.85], [8.56, 9.41, 1.07], [11.15, 11.43, 5.46], [10.55, 4.28, 8.19], [6.07, 8.13, 14.51], [14.31, 11.41, 2.18], [5.37, 7.68, 7.75], [0.22, 13.32, 13.48], [13.76, 2.36, 13.32], [13.47, 10.96, 10.91], [6.96, 4.62, 12.88], [12.6, 14.35, 1.0], [6.48, 0.28, 13.29], [14.71, 7.6, 2.19], [5.26, 13.74, 5.95], [4.91, 2.55, 2.89], [0.87, 9.73, 13.78], [6.57, 13.74, 9.61], [5.04, 10.03, 4.73], [9.43, 13.2, 0.55], [1.67, 8.93, 10.17], [1.68, 4.49, 3.53], [9.03, 14.08, 6.83], [8.5, 1.55, 10.67], [13.76, 9.58, 7.31], [11.22, 1.74, 5.49], [7.89, 11.64, 3.83], [9.96, 2.13, 14.43]], "Te": [[9.5, 8.05, 11.85], [4.56, 3.64, 0.66], [12.95, 6.85, 9.92], [2.13, 5.59, 9.12], [11.06, 9.68, 1.44], [10.5, 13.53, 10.6], [10.15, 5.7, 4.26], [4.44, 14.12, 14.49], [1.94, 3.08, 14.41], [14.36, 12.87, 9.31], [11.97, 5.83, 0.18], [8.46, 6.94, 6.14], [1.77, 7.82, 5.84], [2.1, 13.76, 4.52], [11.32, 8.52, 7.24], [1.29, 3.03, 9.68], [14.22, 0.66, 7.32], [11.84, 13.18, 8.22], [5.72, 12.63, 1.62], [11.48, 8.97, 4.51], [14.49, 0.09, 4.6], [3.1, 13.86, 11.47], [1.55, 2.39, 7.01], [7.1, 2.79, 6.22], [13.02, 4.81, 3.15], [12.05, 10.47, 13.75]]}}, "density": {"method": "The volume that VASP's r²SCAN+rVV10 gave after the learned potential's quench.", "known_error": "It was about 4% under the measured density in 32 chalcogenide glasses and films.", "g_per_cm3": 4.58}, "thermal_conductivity": {"method": "Calculated by the harmonic theory of Allen and Feldman, in r²SCAN+rVV10 without spin, by our plane-wave PAW DFT code. That relaxed the cell's atoms again at its volume, to 0.003 eV/Å, and found its force constants by perturbation theory, at 300 eV and Γ. They were interpolated to 4×4×4 wavevectors, with the long-ranged forces of the Born charges. A mode's diffusivity sums its couplings to the others by the heat flux, and we gave that sum's delta function a Gaussian's standard deviation of 0.35 meV, which is four spacings of the lower half of the modes. The modes have Bose–Einstein statistics, and the structure is frozen at every temperature. Anharmonicity, the long free paths of sound waves, any electrons' heat and a film's interfaces are left out.", "known_error": "It usually reads low, and it failed its check on changes. For about 35 chalcogenide glasses and films at room temperature, it gave a median of about 0.75 of the measured value, and 0.6 to 1.15 for eight in ten. Most bulk selenides read about 0.7, as did Ge₂Sb₂Te₅, the best-measured film, while one laboratory's films and two Te-rich glasses mostly read high. It followed the changes among bulk Ge–Ga–Se glasses, but among like tellurides it did worse than assuming none. Other temperatures are unchecked, and many such glasses soften or crystallise below 600 K.", "at_300_k_w_per_m_k": 0.13, "along_x_y_and_z_at_300_k_w_per_m_k": [0.11, 0.147, 0.134], "by_temperature_w_per_m_k": {"100 K": 0.119, "150 K": 0.125, "200 K": 0.128, "250 K": 0.129, "300 K": 0.13, "400 K": 0.131, "500 K": 0.131, "600 K": 0.132}}, "dielectric_response": {"method": "Perturbation theory in r²SCAN+rVV10 by our DFT code, on one shifted k-point, with the ions' part from the harmonic modes at Γ. One soft mode can dominate that part in a cell.", "known_error": "These weren't checked against measurements, and defect levels in a quenched cell's gap can inflate them. In 99 chalcogenide cells the electronic constant was a median 6% above that of a method in VASP, and the static one 9%. In this cell, the program warned that the k-points may be too few for this response.", "electronic_dielectric_constant": 8.52, "static_dielectric_constant": 12.7, "mean_born_charges_e": {"Ge": 2.42, "Se": -1.23, "Te": 0.13}}, "run_times": ["r²SCAN+rVV10 relaxation, perturbation theory with a field and Allen–Feldman sums in our DFT code (100 atoms): 3,019 s on 16 vCPUs (AMD EPYC)."]}